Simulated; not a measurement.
{"formula": "MgSiN2", "space_group": "Pna2_1", "property": "barrier to an ion's migration", "of": {"ion": "Mg", "charge": 2, "mechanism": "vacancy", "path": "the easiest"}, "method": {"name": "r²SCAN in a supercell, on paths from nudged elastic bands in the learned potential PET-MAD", "program": "The DFT code, with UPET 0.3.1 and ASE 3.30 for the paths", "known_error": "For doubly charged ions in crystals without moments we have compared only four barriers with measurements, which plain r²SCAN missed by 0.1 to 0.3 eV, three of them too low."}, "notes": ["The barrier is the least energy, above the lowest form of one isolated vacancy, at which the hops that were found join into an endless path. The energy to make the vacancy, its binding to other defects, and zero-point motion are left out.", "The supercell has 64 atoms and repeats every 9.7 Å, with the crystal's lattice held. The vacancy is made by removing Mg²⁺, against a uniform background charge, so no polaron goes with it.", "The potential's own values, the neighbours at the saddle and the size corrections come from structures that the learned potential PET-MAD relaxed and DFT didn't. The potential was trained on r²SCAN, and has no notion of charge.", "Each energy has its own size correction, for the strain between the defect and its periodic copies, which the potential finds in a cell of 256 atoms. By a sum over point charges, the charge's interaction with its copies makes the barrier too high by about 0.7 eV divided by the static permittivity, which wasn't calculated.", "Fixed settings of the search for hops, unless a run says otherwise: BFGS relaxes the defect's forms to 0.015 eV/Å or for 150 steps, whichever comes first. A band starts with 5 to 9 images between its ends, and has springs of 1 eV/Å² and the improved tangent. FIRE moves it to 0.3 eV/Å or for 25 steps, and then, with its top image climbing and looser limits for the others, to 0.04 eV/Å or for 80 steps. A band that passes a resting place is split there. A top image that hasn't settled is then moved on its own, by BFGS. A hop is given up if its ends relax to other places, if over 0.12 eV/Å is left on its top image, or if an atom jumps over 2.2 Å between images. In a larger cell BFGS relaxes each form and saddle to 0.01 eV/Å or for 110 steps, with a saddle kept from moving along its band. Any band still running 120 minutes into the search is stopped, and so is any relaxation at 180 minutes.", "Fixed settings of DFT's correction of a hop: it takes up to 10 quasi-Newton steps, which start from the potential's force constants and move no atom over 0.2 Å. They end once the next is predicted to change the energy by under 0.02 eV, or 0.06 after the last that is allowed, and that change is added. A saddle whose first forces reach 0.15 eV/Å (rms) is also tested by a step off it, if any step is left.", "The remaining notes are on the crystal's structure and ground state.", "The gap in r²SCAN is typically 20 to 30% too narrow, by our tests."], "caution": "Some of these results are doubtful; see the notes after them.", "values": {"barrier_eV": 0.58, "path_crosses_the_crystal": "along a", "hops_calculated_in_DFT": [{"between": "two Mg sites", "length_Å": 3.11, "direction": "along ⟨210⟩", "saddle_above_the_lowest_form_eV": 0.58}], "neighbours_of_the_moving_ion": {"at_the_limiting_saddle": "3 N at 1.94 to 2.08 Å and 5 Si at 2.67 to 3.03 Å", "nearest_other_atom_there": "N at 2.85 Å", "nearest_N_there_had_they_not_moved": "1.81 to 2.07 Å", "nearest_N_when_it_is_on_its_lattice_site": "4 at 2.07 to 2.12 Å"}, "size_correction_in_the_barrier_eV": -0.05, "by_the_learned_potential_alone": {"barrier_eV": 0.6, "energies_along_the_limiting_hop_without_size_correction_eV": [0.0, 0.41, 0.58, 0.58, 0.65, 0.38, 0.01], "limiting_hop_bows_by_Å": 0.5}}, "structure": {"cell": {"a": 5.272, "b": 6.453, "c": 4.985}, "sites": [["Mg", "4a", 0.0846, 0.1228, 0], ["Si", "4a", 0.0701, 0.6254, 0.0124], ["N", "4a", 0.0484, 0.5953, 0.3594], ["N", "4a", 0.1094, 0.1557, 0.4229]], "relaxed_in": "r²SCAN", "starting_structure": "a calculated one from the Materials Project"}, "ground_state": {"method": "r²SCAN", "program": "dft", "energy_above_hull_meV_per_atom": 0, "magnetic_order": "none"}, "notes_on_the_results": {"notes": ["For the vacancy and the saddle, DFT's energy is that of a structure which the potential relaxed and DFT didn't, since DFT's forces on it were already small.", "On the potential's vacancy and saddle, r²SCAN found forces of 0.11 eV/Å (rms), so small that the energy to be gained by relaxing was only estimated.", "Joining hops into one network in all three directions takes 1.09 eV, by a calculation that rests partly on structures which only the potential relaxed.", "In the supercell the potential has 0.65 eV for the saddle that limits its own easiest path, and on the same structures, with no atom moved, a second potential, PET-OMat, has 0.64 eV.", "The search follows a limited number of forms and hops, and can miss a lower path. Of 4 candidate hops, 2 were followed to a saddle.", "The remaining notes are on the crystal's structure and ground state.", "Learned potentials relaxed some other structures of this formula and put them higher, and DFT didn't calculate them, so one may still be lower."]}, "run_times": {"this_property": ["The learned potential PET-MAD, relaxations and nudged elastic bands for a vacancy's hops (63 atoms, at least 2 paths, minima and saddles relaxed again with 255 atoms): 89 s on 16 vCPUs (Intel Xeon).", "The learned potential PET-MAD, finite-difference Hessian to precondition DFT's steps, 2 runs (63 atoms): 46 to 49 s each on 4 vCPUs (Intel Xeon).", "r²SCAN single point, 2 runs (63 atoms, 1 k-point, charged cell): 12 to 13 s each on 4 vCPUs (AMD EPYC).", "Together these used 32 vCPU-minutes."]}}